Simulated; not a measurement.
{"property": "adsorption energy", "adsorbate": "SiH2(NHtBu)2", "adsorbate_name": "bis(tert-butylamino)silane", "adsorbate_formula": "C8H22N2Si", "surface": "a free monolayer of MoS₂", "series": ["Adsorption of the disubstituted silanes, SiH2X2, on a free monolayer of MoS₂, changing the group X", "Adsorption of SiH2(NHtBu)2 on layered materials, changing the material"], "definition": "The energy of the slab with one adsorbate, less those of the relaxed clean slab and the free adsorbate, so that a negative one means binding. It has no zero-point, thermal or spin–orbit term.", "method": "Plane-wave PAW DFT, with a dipole correction and Gaussian smearing of 0.01 eV, extrapolated to none. r²SCAN+rVV10 relaxed the slabs at a cutoff of 570 eV with a shifted 2×2 mesh. rev-vdW-DF2, RPBE-D3, HSE06-D3 and ωB97M-V are self-consistent single points on those structures, at 510 eV (570 for ωB97M-V). D3 is the dftd3 library's, with zero damping for RPBE and Becke–Johnson damping for HSE06. The free adsorbate is in a box, at Γ, relaxed from a conformer that the learned potential OrbMol chose. The DFT code's cutoffs are the middle of a smooth edge, and its single points have its search for lower electronic states. The slab's runs have no spin, and that with the adsorbate was tested for a magnetic state.", "slab": "The sheet has the bulk crystal's lattice, and one atom is held so that it can't drift. Its cell has 32 S and 16 Mo, and one adsorbate on one side, which is 0.72 per nm².", "search": "The learned potential PET-MAD with D3 and another learned potential proposed poses from 240 starts and 48 further moves. DFT took a few steps in 10 trials, and went on to relax 4. The search was for the whole molecule, and didn't look for its reactions, whose products may lie much lower. Starts were put in contact, so a barrier may lie between the gas and a structure here.", "known_errors": "Against 9 measured energies of hydrocarbons, N₂ and CO on graphite or graphene, r²SCAN+rVV10 passed our check. It missed them by 0.01 eV on average (3% of their mean), and changes between like cases by 0.02 eV (7%). The other methods' errors in the energies were 6% in rev-vdW-DF2 and 6% in RPBE-D3. None of those adsorbates had Si, so this case counts as unchecked. In 76 adsorptions of molecules on silicon and, less often, its oxide and nitride, mostly weak ones, the mean differences from our values corrected to CCSD(T) were 8% (0.05 eV) for r²SCAN+rVV10, 10% for rev-vdW-DF2, 12% for ωB97M-V, 15% for RPBE-D3 and 17% for HSE06-D3. In 70 random cases, two searches that were at least as thorough as this one differed by over 0.05 eV in five (by up to 1.2 eV, or about 50%), and in a sixth only one of them found a minimum with the molecule whole. So a lower structure is missed in a few per cent or more. In 25 cases, 1.3 to 2 times the area moved the energy by 0.02 eV on average (1%), and 0.19 at most. In 27 cases on nine crystalline faces, a slab half as thick again moved it by 0.01 eV on average (1%) and 0.08 at most, but on rutile TiO₂(110) the thickness moved it by up to 0.3 eV (12%).", "adsorption_energy_eV": {"r²SCAN+rVV10": -0.65, "rev-vdW-DF2": -0.63, "RPBE-D3": -0.73, "HSE06-D3": -0.93, "ωB97M-V": -0.81}, "agreement": "The 5 functionals agree on the sign. They span 0.30 eV, or 46% of r²SCAN+rVV10's value.", "log10_of_the_desorption_rate_per_s": {"about": "Only an estimate, which takes the binding energy for the barrier. Its prefactor of 1e16 per second is assumed, and could be off by two or three powers of ten. Each 0.1 eV of error in the energy is about another, and r²SCAN+rVV10 mostly binds too strongly, so the true rate is probably higher, and may lie outside the range. A reaction may come first.", "150 °C": {"r²SCAN+rVV10": 8, "range_over_the_functionals": [5, 8]}, "300 °C": {"r²SCAN+rVV10": 10, "range_over_the_functionals": [8, 10]}}, "in_r²SCAN+rVV10": {"geometry": {"about": "A bond here is a distance within 0.4 Å of the sum of two covalent radii, or 0.3 Å with H.", "binding": "No atom of it is within bonding distance of the surface, and it has no ordinary hydrogen bond.", "pair_that_comes_nearest_to_a_bond_ang": {"adsorbate H to surface S": 2.75}, "height_of_its_lowest_C_over_the_outermost_S_ang": 3.27, "largest_move_in_the_slab_but_for_H_ang": {"S": 0.01}, "shortest_distance_to_its_periodic_images_ang": 4.77}, "parts_of_the_energy_eV": {"straining_the_slab": 0.0, "straining_the_adsorbate": 0.02, "between_its_periodic_images_without_the_slab": -0.01, "joining_the_two_in_those_shapes": -0.66}, "rVV10's_term_within_the_whole_eV": -0.53, "bader_charges_e": {"net_on_the_adsorbate's_atoms": 0.01}, "dipole_of_the_free_adsorbate_debye": 1.26, "shift_of_the_vacuum_level_on_adsorption_eV": -0.18, "other_relaxed_structures": [{"binding": "No atom of it is within bonding distance of the surface. It donates 1 hydrogen bond.", "energy_from_the_same_zero_eV": -0.62}], "structure": {"about": "In Å, from the slab's nearest atom, with z along the outward normal.", "cell_ang": [[12.693, 0.0, 0.0], [-6.346, 10.992, 0.0], [0.0, 0.0, 27.0]], "adsorbate": ["Si 1.11 0.28 3.77", "H 2.33 0.19 4.61", "H 1.44 0.89 2.45", "C 0.40 -3.69 3.44", "C 0.11 -2.39 4.19", "C 0.90 -2.35 5.49", "C -1.39 -2.30 4.49", "N 0.53 -1.27 3.34", "H 0.10 -4.56 4.04", "H -0.16 -3.73 2.51", "H 1.46 -3.77 3.20", "H 0.70 -1.43 6.04", "H 0.60 -3.19 6.13", "H 1.97 -2.42 5.30", "H -1.73 -3.16 5.07", "H -1.97 -2.26 3.56", "H -1.61 -1.39 5.06", "H 0.18 -1.35 2.39", "C -0.53 3.39 3.54", "C -1.04 2.12 4.25", "C -1.89 1.31 3.28", "C -1.88 2.52 5.46", "N 0.09 1.30 4.71", "H 0.08 3.99 4.22", "H 0.09 3.12 2.68", "H -1.36 4.00 3.18", "H -1.31 0.98 2.42", "H -2.30 0.42 3.77", "H -2.73 1.91 2.91", "H -1.28 3.10 6.17", "H -2.26 1.63 5.97", "H -2.73 3.14 5.16", "H 0.54 1.71 5.52"], "nearest_atoms_of_the_slab": ["S 0.00 0.00 0.00", "S -1.58 2.75 0.00", "S -1.58 -2.74 0.01", "S 0.00 -5.50 0.01", "S 1.59 2.75 0.01", "S 1.59 -2.75 0.01", "S 3.17 0.00 0.01", "S -3.17 0.00 0.01", "S 0.00 5.49 0.01", "S -4.76 2.75 0.01"]}}, "orbital_levels_from_the_vacuum_eV": {"about": "A thin slab's edges differ from a thick crystal's, and may be those of either face. An empty level within 1.2 eV of the vacuum is left out.", "r²SCAN+rVV10": {"clean_slab_over_the_whole_zone": {"highest_filled": -6.16, "lowest_empty": -4.4}, "free_adsorbate": {"highest_filled": -5.37}, "clean_slab_on_the_mesh": {"highest_filled": -6.19, "lowest_empty": -4.34}, "with_the_adsorbate_on_the_mesh": {"highest_filled": -5.43, "lowest_empty": -4.16, "shares_of_those_on_the_adsorbate": [0.98, 0.0]}}, "HSE06": {"clean_slab_over_the_whole_zone": {"highest_filled": -6.38, "lowest_empty": -4.23}, "free_adsorbate": {"highest_filled": -6.06}, "clean_slab_on_the_mesh": {"highest_filled": -6.44, "lowest_empty": -4.16}, "with_the_adsorbate_on_the_mesh": {"highest_filled": -6.08, "lowest_empty": -4.03, "shares_of_those_on_the_adsorbate": [0.94, 0.0]}}}, "runs_below": "They are those on the slab with its adsorbate, and any that ran out of memory. The references' had like inputs, and are left out with their warnings. The first steps were stopped after six on purpose, which the DFT code can call a failure.", "run_times": ["relaxations with a learned potential, and not DFT (81 atoms): 17 s on one shared H100.", "search for poses with the learned potential PET-MAD-S 1.6.0 and D3 (81 atoms): 560 s on 16 vCPUs (Intel Xeon).", "r²SCAN+rVV10 first steps from several poses in the DFT code, 3 runs (81 atoms): 391 to 735 s each on 8 vCPUs (AMD EPYC).", "r²SCAN+rVV10 relaxation (81 atoms): 59 s on 8 vCPUs (AMD EPYC).", "r²SCAN+rVV10 single point, 3 runs (81 atoms): 891 to 930 s each on 8 vCPUs (AMD EPYC).", "rev-vdW-DF2 and RPBE single points (81 atoms): 85 s on 8 vCPUs (AMD EPYC).", "HSE06 single point (81 atoms): 19 s on one H200.", "ωB97M-V single point (81 atoms): 65 s on one H200."]}